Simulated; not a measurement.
{"material": "Fm-3m TaN(100) on Im-3m Ra(110)", "family": "joints between two conductors", "design": {"substrate": "Ra", "film": "TaN Fm-3m", "fit": 1}, "method": "One abrupt interface between two stoichiometric slabs in vacuum, at 0 K, with the film strained to the substrate. Indices are on the axes of each space group's standard setting. Each crystal was relaxed beforehand in r²SCAN+rVV10 in VASP. The learned potential PET-MAD ranked its faces and endings, and with D3 chose the arrangement, and but for magnetic metals and some other magnets set the film's thinning and inner displacements and each slab's far face, which DFT holds as they are. r²SCAN+rVV10 in our DFT code (PAW, 480 eV, dipole correction) relaxed up to 6 Å on each side of the interface, and the same atoms of each slab alone, for up to three pairs of endings. The values are those of the pair with the highest work of separation less the cost of its two cuts, which is the potential's less what the bare slabs gain in DFT.", "check_against_measurements": {"summary": "The works were compared with published values for 30 pairs. The 6 pairs of solid elements, whose values rest on estimated surface energies, were 0.27 J/m² off (root mean square), but the 24 of a metal on a carbide, nitride or boride, mostly measured as liquid drops and then raised by 28% (the median by which the solid metals' calculated surface energies exceed their liquids' measured surface tensions), were 1.3 J/m² too high on average, and their differences hardly beat predicting none (1.15 against 1.26 J/m²). The work functions of 41 faces, nearly all of elements, were 0.31 eV off, and 0.11 eV too low on average. Works between other compounds, and the distance, are unchecked. About a fifth of the library was added after this comparison: most of its magnets, ordered alloys and semimetals, every crystal of over 24 atoms, and those with Pr, Nd or a noble gas.", "properties": {"work of separation": {"bar": "missed, with an error in a change of 1.18 J/m², against a bar of 0.45 and 1.44 for predicting no change", "least_change_taken_as_resolved": "1.45 J/m²"}, "contact potential": {"bar": "missed, with an error in a change of 0.41 eV, against a bar of 0.30 and 0.82 for predicting no change", "least_change_taken_as_resolved": "0.45 eV"}}}, "warnings": ["Nothing tests how far the two crystals would react in time, or whether this interface could be grown. Other faces, endings or oxygen contents can give very different values."], "substrate": {"formula": "Ra", "space_group": "Im-3m", "lattice_lengths_A": [5.197, 5.197, 5.197], "face": "(110)", "cells_in_the_ending": 1, "outer_planes_before_relaxing": "Ra, Ra at 3.7 Å", "bare_work_function_eV": 2.35}, "film": {"formula": "TaN", "space_group": "Fm-3m", "lattice_lengths_A": [4.389, 4.389, 4.389], "face": "(100)", "cells_in_the_ending": 1, "outer_planes_before_relaxing": "TaN, TaN at 2.2 Å", "on_the_relaxed_bare_face": "each element's outermost atom lies at a depth of 0.0 Å for N and 0.4 Å for Ta", "note": "The lattice lengths are the unstrained crystal's, and the bare levels the strained film's.", "bare_work_function_eV": 2.99}, "fit": "6 cells of TaN(100) on 3 of Ra(110), with [001] along [1-1-1], in 57.3 Å² and 84 atoms; the film is strained by +2.6% and −3.3% in the plane and +0.5% along its normal", "values": {"work_of_separation_J_per_m2": 0.99, "shortest_distance_across_A": 2.87, "contact_potential_eV": 0.64}, "standard_errors": {}, "definitions": {"work_of_separation_J_per_m2": "The energy to part the interface into two relaxed slabs, with the film still strained.", "shortest_distance_across_A": "The shortest distance between an atom of the substrate and one of the film.", "contact_potential_eV": "The film's work function less the substrate's, on the bare faces that join."}, "search": ["the learned potential PET-MAD, with D3's dispersion, relaxed 32 placings, and has a work of separation of 0.87 J/m² for this one", "TaN ends, before relaxing and in one cell of its face, in TaN, TaN at 2.2 Å"], "other_endings": [], "bonding": "shortest distance across 2.87 Å (N–Ra, the film's atom first); contacts within 1.17 times their covalent radii and 0.7 Å of both atoms' shortest: N–Ra 5.2 per nm² at 2.87–2.95 Å, Ta–Ra 1.7 per nm² at 3.48 Å", "structure": {"cell_A": [[4.501, 0.0, 0.0], [0.0, 12.73, 0.0], [0.0, 0.0, 40.32]], "symbols": "Ra Ra Ra Ra Ra Ra Ra Ra Ra Ra Ra Ra Ta N Ta N Ta N Ta N Ta N Ta N Ta N Ta N Ta N Ta N Ta N Ta N Ta N Ta N Ta N Ta N Ta N Ta N Ta N Ta N Ta N Ta N Ta N Ta N Ta N Ta N Ta N Ta N Ta N Ta N Ta N Ta N Ta N Ta N Ta N Ta N", "substrate_atoms": 12, "positions_from_the_learned_potential_A": [[1.56, 2.12, 7.34], [0.0, -0.0, 11.24], [1.91, 2.05, 14.83], [0.56, 0.11, 18.56], [0.06, 6.36, 7.34], [3.0, 4.24, 11.24], [4.16, 6.21, 15.06], [1.92, 4.14, 18.66], [3.06, 10.6, 7.34], [1.5, 8.49, 11.24], [3.19, 10.58, 15.04], [1.42, 8.47, 18.51], [1.07, 0.05, 32.61], [3.32, 0.06, 32.98], [3.47, 0.06, 30.69], [1.22, 0.06, 30.44], [1.12, 0.06, 28.23], [3.35, 0.06, 28.43], [3.62, 0.05, 26.23], [1.37, 0.06, 25.97], [1.33, 0.06, 23.76], [3.61, 0.06, 24.0], [3.44, 0.05, 21.81], [1.2, 0.04, 21.43], [1.07, 4.3, 32.61], [3.32, 4.3, 32.98], [3.47, 4.3, 30.69], [1.22, 4.3, 30.44], [1.12, 4.3, 28.23], [3.35, 4.3, 28.43], [3.62, 4.3, 26.23], [1.38, 4.3, 25.97], [1.34, 4.29, 23.76], [3.6, 4.3, 24.0], [3.6, 4.3, 21.82], [1.33, 4.29, 21.44], [3.32, 2.18, 32.61], [1.07, 2.18, 32.98], [1.22, 2.18, 30.69], [3.47, 2.18, 30.44], [3.37, 2.18, 28.23], [1.1, 2.18, 28.43], [1.11, 2.18, 26.23], [3.34, 2.18, 25.98], [3.36, 2.18, 23.78], [1.09, 2.17, 24.01], [1.25, 2.16, 21.82], [3.52, 2.17, 21.49], [1.07, 8.54, 32.61], [3.32, 8.54, 32.98], [3.47, 8.55, 30.69], [1.22, 8.55, 30.44], [1.12, 8.55, 28.23], [3.35, 8.55, 28.43], [3.62, 8.54, 26.23], [1.38, 8.55, 25.96], [1.33, 8.54, 23.75], [3.6, 8.54, 24.0], [3.55, 8.54, 21.82], [1.28, 8.53, 21.41], [3.32, 6.42, 32.61], [1.07, 6.42, 32.98], [1.22, 6.42, 30.69], [3.47, 6.43, 30.44], [3.37, 6.42, 28.23], [1.1, 6.42, 28.43], [1.11, 6.42, 26.23], [3.34, 6.42, 25.98], [3.37, 6.42, 23.78], [1.09, 6.42, 24.01], [1.27, 6.41, 21.82], [3.55, 6.42, 21.5], [3.32, 10.66, 32.61], [1.07, 10.66, 32.98], [1.22, 10.67, 30.69], [3.47, 10.67, 30.44], [3.37, 10.67, 28.23], [1.1, 10.67, 28.43], [1.1, 10.67, 26.23], [3.33, 10.66, 25.98], [3.36, 10.66, 23.78], [1.08, 10.67, 24.0], [1.25, 10.65, 21.82], [3.51, 10.66, 21.49]], "relaxed_positions_A": [[1.56, 2.12, 7.34], [0.0, 0.0, 11.24], [1.53, 2.1, 14.82], [0.34, 0.06, 18.68], [0.06, 6.36, 7.34], [3.0, 4.24, 11.24], [4.22, 6.31, 14.9], [1.87, 4.21, 18.62], [3.06, 10.6, 7.34], [1.5, 8.49, 11.24], [2.95, 10.62, 14.97], [0.94, 8.48, 18.64], [1.18, 0.06, 32.6], [3.43, 0.06, 32.97], [3.57, 0.06, 30.68], [1.32, 0.07, 30.42], [1.22, 0.06, 28.21], [3.45, 0.06, 28.42], [3.71, 0.06, 26.22], [1.46, 0.06, 26.01], [1.41, 0.07, 23.82], [3.68, 0.07, 23.98], [3.39, 0.07, 21.85], [1.19, 0.07, 21.51], [1.18, 4.3, 32.6], [3.43, 4.3, 32.97], [3.57, 4.31, 30.68], [1.32, 4.31, 30.42], [1.22, 4.31, 28.21], [3.45, 4.31, 28.42], [3.71, 4.31, 26.22], [1.45, 4.31, 26.0], [1.43, 4.3, 23.8], [3.67, 4.31, 23.96], [3.6, 4.32, 21.83], [1.33, 4.31, 21.45], [3.43, 2.18, 32.6], [1.18, 2.18, 32.97], [1.32, 2.19, 30.68], [3.57, 2.19, 30.42], [3.47, 2.19, 28.21], [1.2, 2.19, 28.42], [1.12, 2.18, 26.2], [3.37, 2.19, 26.02], [3.37, 2.19, 23.83], [1.1, 2.19, 23.96], [1.37, 2.18, 21.82], [3.59, 2.18, 21.53], [1.18, 8.55, 32.6], [3.43, 8.55, 32.97], [3.57, 8.55, 30.68], [1.32, 8.55, 30.42], [1.22, 8.55, 28.21], [3.45, 8.55, 28.42], [3.71, 8.55, 26.21], [1.45, 8.55, 26.0], [1.42, 8.55, 23.81], [3.68, 8.55, 23.96], [3.47, 8.56, 21.82], [1.24, 8.55, 21.49], [3.43, 6.42, 32.6], [1.18, 6.43, 32.97], [1.32, 6.43, 30.68], [3.57, 6.43, 30.42], [3.47, 6.43, 28.21], [1.2, 6.43, 28.42], [1.13, 6.43, 26.2], [3.37, 6.43, 26.02], [3.38, 6.43, 23.82], [1.12, 6.43, 23.96], [1.4, 6.43, 21.82], [3.62, 6.44, 21.53], [3.43, 10.67, 32.6], [1.18, 10.67, 32.97], [1.32, 10.67, 30.68], [3.57, 10.67, 30.42], [3.47, 10.67, 28.21], [1.2, 10.67, 28.42], [1.12, 10.67, 26.2], [3.36, 10.67, 26.02], [3.37, 10.67, 23.83], [1.1, 10.67, 23.95], [1.37, 10.68, 21.81], [3.57, 10.68, 21.53]], "largest_force_eV_per_A": 0.048}, "run_times": ["structure search with the learned potential PET-MAD and D3 (84 atoms): 194 s on 16 vCPUs (AMD EPYC).", "r²SCAN+rVV10 relaxation of a slab in our DFT code, 2 runs (12 to 84 atoms): 66 to 1,338 s each on 16 vCPUs (AMD EPYC).", "r²SCAN+rVV10 single point of a slab in our DFT code, 2 runs (12 to 84 atoms): 38 to 824 s each on 16 vCPUs (AMD EPYC).", "r²SCAN+rVV10 relaxation of a slab in our DFT code (72 atoms): 160 s on 16 vCPUs (AMD EPYC).", "r²SCAN+rVV10 single point of a slab in our DFT code (72 atoms): 92 s on 16 vCPUs (AMD EPYC)."]}